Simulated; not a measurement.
{"formula": "Na3Ag3MgBr8", "space_group": "R-3m", "property": "refractive index and optical absorption", "method": {"name": "r²SCAN+rVV10 by independent particles, moved to HSE06's gap, without excitons, local fields, phonons or spin–orbit coupling", "program": "dft", "known_error": "In our tests on 54 crystals with direct gaps over 1.2 eV, it missed the refractive index measured below the gap by 3% on average, while Abbe numbers were about a quarter too high, and absorption near the edge was often only half the measured."}, "notes": ["The onsets share the error of HSE06's gap. In our tests on 80 compounds of Cu or Ag, HSE06 missed the measured gap by 0.35 eV on average, and was usually too narrow.", "The remaining notes are on the crystal's structure and ground state.", "r²SCAN+rVV10 puts Cu's and Ag's filled d levels too high, so such a compound's gap is typically 1 to 2 eV too narrow, and can close."], "caution": "Some of these results are doubtful; see the notes after them.", "structure": {"cell": {"a": 8.159, "c": 20.167}, "sites": [["Na", "9d", 0.5, 0, 0.5], ["Ag", "9e", 0.5, 0, 0], ["Mg", "3a", 0, 0, 0], ["Br", "6c", 0, 0, 0.2523], ["Br", "18h", 0.157, 0.843, 0.0768]], "relaxed_in": "r²SCAN+rVV10", "starting_structure": "a calculated one from the Alexandria database"}, "values": {"refractive_index_at_long_wavelengths": 1.87, "electronic_permittivity": 3.5, "refractive_index_at_589_nm": 1.91, "refractive_index_at_589_nm_by_polarisation": {"across c": 1.92, "along c": 1.9}, "birefringence_at_long_wavelengths": 0.021, "birefringence_at_589_nm": 0.024, "abbe_number": 31, "onset_of_direct_absorption_at_1_per_μm_eV": 4.61, "onset_above_band_gap_eV": 0.8, "onset_of_direct_absorption_at_10_per_μm_eV": 5.37, "direct_absorption_at_589_nm_per_μm": 0, "efficiency_of_an_ideal_solar_cell_0.5_μm_thick_by_direct_absorption_percent": 0.0}, "ground_state": {"method": "r²SCAN+rVV10", "program": "dft", "energy_above_hull_meV_per_atom": 20, "magnetic_order": "none"}, "notes_on_the_results": {"notes": ["Every transition is moved up by 0.80 eV, which makes the least direct gap 3.82 eV, as in HSE06. That is also its band gap, to within 0.02 eV.", "The transition across r²SCAN+rVV10's least direct gap, at Γ, is forbidden or nearly so: its Kane energy 2|p|²/m is under 0.01 eV. The first transition at that point whose mean Kane energy is 1 eV or more lies 1.17 eV higher.", "Direct absorption that is under 1 per μm, but can still matter in a thick piece, begins at the least direct gap of 3.82 eV.", "Some polarisation reaches 1 per μm at 4.54 eV, and at 4.75 eV all of them do, a spread of 0.21 eV. By axis, it is first reached at 4.54 eV across c and 4.75 eV along c.", "Up to 11 eV, the mean ε₂, smoothed by 0.1 eV, has peaks of 5.1 at 7.4 eV and 6.0 at 10.0 eV.", "Spin–orbit coupling, which is left out, narrows the band gap by 0.08 eV, and may move the onsets by as much.", "The remaining notes are on the crystal's structure and ground state.", "The crystal's relaxation began in space group C2/m with 15 atoms in the primitive cell, and ended within 0.03 Å of the higher symmetry of space group R-3m."]}, "run_times": {"this_property": ["HSE06 single point with band energies (15 atoms, 16 k-points, bands at 3 k-points): 22 s on 16 vCPUs (Intel Xeon).", "r²SCAN+rVV10 single point with independent-particle optics, 2 runs (15 atoms, 50 k-points): 65 s (1 k-point for the optics, 31 empty bands) and 23 min (71 empty bands, k·p interpolation between the k-points) on 4 vCPUs (Intel Xeon).", "Together these used 1.7 vCPU-hours."]}}